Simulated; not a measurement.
{"formula": "RaCuCmO2(BO3)", "space_group": "P4bm", "property": "magnetic ground state among collinear orders", "method": {"name": "r²SCAN+U (U = 3 eV on Cu)", "program": "dft", "known_error": "It can choose the wrong order, or give one to a crystal that really has none, and on three antiferromagnets of divalent Cu in our tests, r²SCAN with a U made the strongest coupling 1.3 to 1.9 times the measured one."}, "notes": ["The moments are spins alone, and a site's is that within a sphere whose radius is about 0.4 of its atom's shortest bond.", "The values with spin–orbit coupling rest on a further run, with no atom moved and the spins started along c. All the others leave it out.", "Nearly all the compounds of Cm and Ra from which the hull is built are copies of like elements' compounds, so a missing competing phase is likelier than usual.", "In our tests on ten oxides and oxychlorides of divalent Cu, the gap in r²SCAN with a U missed measured ones by 0.4 eV on average, and was from 1.0 too narrow to 0.4 too wide.", "With spin–orbit coupling a gap in r²SCAN+U is usually too narrow, so it needn't be nearer the real one than the gap without."], "caution": "Some of these results are doubtful; see the notes after them.", "structure": {"cell": {"a": 5.557, "c": 7.604}, "sites": [["Ra", "2a", 0, 0, 0], ["Cu", "2b", 0.5, 0, 0.2824], ["Cm", "2a", 0, 0, 0.4962], ["B", "2b", 0.5, 0, 0.7545], ["O", "2b", 0.5, 0, 0.9367], ["O", "4c", 0.1541, 0.6541, 0.667], ["O", "4c", 0.2533, 0.7533, 0.2967]], "relaxed_in": "r²SCAN+U (U = 3 eV on Cu)", "starting_structure": "a guess, made by putting other elements into another crystal's structure, with its cell estimated from like compounds, by learned potentials and a fit to DFT's volumes"}, "values": {"magnetic_order": "antiferromagnetic", "kind_of_order_is_decided_in_this_method": true, "net_moment_μB_per_formula_unit": 0.0, "site_moments_μB": {"Cu": [0.59, -0.59], "Cm": [6.52, -6.52]}, "with_spin_orbit": {"sizes_of_spin_moments_μB": {"Cu": 0.59, "Cm": 6.34}}, "without_it_on_the_same_k_points": {"sizes_of_spin_moments_μB": {"Cu": 0.59, "Cm": 6.52}}, "list_of_orders": [{"order": "the ground state's order (spins opposed in half of the Cm–Cu pairs at 3.22 Å, all of the Cu–Cu pairs at 3.92 Å, all of the Cm–Cm pairs at 3.92 Å and half of the Cm–Cu pairs at 6.62 Å)", "energy_meV_per_magnetic_atom": -91}, {"order": "spins opposed in half of the Cm–Cu pairs at 3.22 Å, all of the Cu–Cu pairs at 3.92 Å, none of the Cm–Cm pairs at 3.92 Å and half of the Cm–Cu pairs at 6.62 Å", "energy_meV_per_magnetic_atom": -88}, {"order": "spins opposed in 3/4 of the Cm–Cu pairs at 3.22 Å, half of the Cu–Cu pairs at 3.92 Å, half of the Cm–Cm pairs at 3.92 Å and 3/4 of the Cm–Cu pairs at 6.62 Å", "energy_meV_per_magnetic_atom": -58}, {"order": "parallel spins (0.2 μB on Cu)", "energy_meV_per_magnetic_atom": 0}]}, "ground_state": {"method": "r²SCAN+U", "program": "dft", "energy_above_hull_meV_per_atom": 0}, "notes_on_the_results": {"notes": ["By their coarse meshes of k-points, the list's energies can be several meV off.", "Spins are opposed in half of the Cm–Cu pairs at 3.22 Å and in all of the Cm–Cm pairs at 3.93 Å. The spins form alternating (100) layers, 2.8 Å apart. The pairs that O bridges at over 140° are Cu–O–Cu at 3.93 Å (174°), all opposed.", "This is the lowest state found from 12 collinear starts. The list's distances and energies, per Cu or Cm atom, are from rougher runs with fewer k-points, on the structure relaxed from parallel spins. With the two compared states relaxed and with the full k-points, this state lies 92 meV per Cu or Cm atom below parallel spins. The list leaves out further states, from −58 up. In the list, the state at 0 is a metal.", "The electrons with a U may settle in several states, and this is the lowest that a search found in this cell."]}}